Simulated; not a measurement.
{"formula": "SnMoO4", "space_group": "I4_1md", "property": "infrared spectrum", "method": {"name": "r²SCAN+U (U = 2.7 eV on Mo), from the harmonic vibrations at Γ and the Born charges, with those charges from Berry phases, and with the electronic permittivity in HSE06", "program": "dft", "known_error": "In our tests of r²SCAN on 200 measured infrared and Raman lines of 41 crystals, half of the frequencies were within 1.6% and nine in ten within 7%, soft ones worst, but no intensity was compared with a measurement; none of those tests was on a magnet or was in r²SCAN+U."}, "notes": ["By symmetry, the optical modes are 6B1 + 2B2, seen in Raman spectra alone; 5A1 + 9E, seen in both Raman and infrared spectra; and 2A2, seen in neither.", "The lines are at their harmonic, transverse frequencies. Stability away from Γ wasn't calculated. Intensities are areas, averaged over directions and for a mole of the formula as it's written. A relative one has the largest as 100, and is null where symmetry forbids the line. Brackets give the direction of the field that is absorbed. Only the main shares of the kinetic energy are given. A line with no motion named may still stretch bonds.", "HSE06, or a U, can also open a gap in a crystal that is really a metal, and an insulator's response then doesn't apply to it.", "The remaining notes are on the crystal's structure and ground state.", "Without a U, r²SCAN can turn an insulating oxide or halide with moments into a metal.", "r²SCAN can give a metal moments that are too large, or that the real one lacks, and can choose the wrong order."], "caution": "Some of these results are doubtful; see the notes after them.", "structure": {"cell": {"a": 6.639, "c": 6.411}, "sites": [["Sn", "4a", 0, 0, 0], ["Mo", "4a", 0, 0, 0.5002], ["O", "8b", 0, 0.1931, 0.2509], ["O", "8b", 0, 0.1977, 0.7454]], "relaxed_in": "r²SCAN", "starting_structure": "a calculated one, made by putting other elements into a structure from the Materials Project or the Crystallography Open Database and relaxing it with the learned potential PET-OMat"}, "values": {"infrared_active_lines": 14, "strongest_line_cm-1": 461, "its_intensity_km_per_mol": 1643, "total_intensity_km_per_mol": 6721, "highest_polar_longitudinal_frequency_cm-1": 731, "lines": [{"frequency_cm-1": 130, "symmetry": "E (⊥ c)", "relative_intensity": 4, "raman_active": true, "kinetic_energy": "Sn 44%, Mo 32%, O 24%"}, {"frequency_cm-1": 138, "symmetry": "B2", "relative_intensity": null, "raman_active": true, "kinetic_energy": "O 100%"}, {"frequency_cm-1": 168, "symmetry": "B1", "relative_intensity": null, "raman_active": true, "kinetic_energy": "Sn 61%, Mo 34%"}, {"frequency_cm-1": 197, "symmetry": "E (⊥ c)", "relative_intensity": 3, "raman_active": true, "kinetic_energy": "Sn 47%, Mo 46%"}, {"frequency_cm-1": 248, "symmetry": "E (⊥ c)", "relative_intensity": 23, "raman_active": true, "kinetic_energy": "O 78%, Sn 20%"}, {"frequency_cm-1": 273, "symmetry": "A2", "relative_intensity": null, "raman_active": false, "kinetic_energy": "O 100%"}, {"frequency_cm-1": 279, "symmetry": "B2", "relative_intensity": null, "raman_active": true, "kinetic_energy": "O 100%"}, {"frequency_cm-1": 287, "symmetry": "E (⊥ c)", "relative_intensity": 26, "raman_active": true, "kinetic_energy": "O 62%, Mo 36%"}, {"frequency_cm-1": 303, "symmetry": "E (⊥ c)", "relative_intensity": 60, "raman_active": true, "kinetic_energy": "Mo 40%, Sn 38%, O 22%"}, {"frequency_cm-1": 318, "symmetry": "A1 (∥ c)", "relative_intensity": 6, "raman_active": true, "kinetic_energy": "Sn 52%, Mo 40%"}, {"frequency_cm-1": 322, "symmetry": "B1", "relative_intensity": null, "raman_active": true, "kinetic_energy": "Mo 60%, Sn 36%"}, {"frequency_cm-1": 383, "symmetry": "A2", "relative_intensity": null, "raman_active": false, "kinetic_energy": "O 100%"}, {"frequency_cm-1": 404, "symmetry": "E (⊥ c)", "relative_intensity": 12, "raman_active": true, "kinetic_energy": "O 97%", "motion": "stretches Mo–O"}, {"frequency_cm-1": 461, "symmetry": "A1 (∥ c)", "relative_intensity": 100, "raman_active": true, "kinetic_energy": "O 72%, Mo 26%", "motion": "stretches Mo–O"}, {"frequency_cm-1": 485, "symmetry": "E (⊥ c)", "relative_intensity": 88, "raman_active": true, "kinetic_energy": "O 96%", "motion": "stretches Mo–O and Sn–O"}, {"frequency_cm-1": 493, "symmetry": "B1", "relative_intensity": null, "raman_active": true, "kinetic_energy": "O 95%", "motion": "stretches Mo–O"}, {"frequency_cm-1": 517, "symmetry": "A1 (∥ c)", "relative_intensity": 4, "raman_active": true, "kinetic_energy": "O 98%", "motion": "stretches Sn–O and Mo–O"}, {"frequency_cm-1": 517, "symmetry": "E (⊥ c)", "relative_intensity": 1, "raman_active": true, "kinetic_energy": "O 98%", "motion": "stretches Mo–O and Sn–O"}, {"frequency_cm-1": 530, "symmetry": "B1", "relative_intensity": null, "raman_active": true, "kinetic_energy": "O 97%", "motion": "stretches Mo–O and Sn–O"}, {"frequency_cm-1": 618, "symmetry": "A1 (∥ c)", "relative_intensity": 0, "raman_active": true, "kinetic_energy": "O 100%", "motion": "stretches Sn–O and Mo–O"}, {"frequency_cm-1": 620, "symmetry": "E (⊥ c)", "relative_intensity": 81, "raman_active": true, "kinetic_energy": "O 93%", "motion": "stretches Sn–O"}, {"frequency_cm-1": 699, "symmetry": "B1", "relative_intensity": null, "raman_active": true, "kinetic_energy": "O 99%", "motion": "stretches Mo–O and Sn–O"}, {"frequency_cm-1": 706, "symmetry": "A1 (∥ c)", "relative_intensity": 0, "raman_active": true, "kinetic_energy": "O 99%", "motion": "stretches Sn–O and Mo–O"}, {"frequency_cm-1": 751, "symmetry": "B1", "relative_intensity": null, "raman_active": true, "kinetic_energy": "O 100%", "motion": "stretches Sn–O"}]}, "ground_state": {"method": "r²SCAN", "program": "dft", "energy_above_hull_meV_per_atom": 72, "magnetic_order": "ferromagnetic"}, "notes_on_the_results": {"notes": ["In r²SCAN the gap is under 0.3 eV, so the crystal was relaxed again in r²SCAN+U, with a U of 2.7 eV on Mo. These results are for that crystal, and the structure that is given is the one from which it began. The new cell is 0.6% larger, and its gap on the k-mesh is 0.48 eV. In our tests HSE06's electronic permittivity was 5% below the measured one in MnO, and 7 to 25% below PBEsol+U's in four oxides.", "The second strongest line, at 485 cm⁻¹, is 88% as strong as the strongest, so a small error could make them change places.", "The Born charges, as means over directions and each element's atoms, are 4.48 for Sn, 5.24 for Mo and −2.43 for O.", "The crystal has no gap in r²SCAN, and a separate run found one of 0.51 eV in HSE06. That gap is without spin–orbit coupling, which could narrow or close it."]}, "run_times": {"this_property": ["r²SCAN+U single point, 10 runs (12 atoms, spin-polarised): from 7 s (32 k-points, light settings) to 16 s (256 k-points) on 4 vCPUs (AMD EPYC), summing to 1.8 min.", "r²SCAN+U search for the lowest filling of the orbitals, 2 runs (12 atoms, 3×3×3 k-mesh, spin-polarised, light settings): 6 to 26 s each on 4 vCPUs (AMD EPYC).", "r²SCAN+U relaxation (12 atoms, 5×5×5 k-mesh, spin-polarised, 6 steps): 16 s on 16 vCPUs (AMD EPYC).", "r²SCAN+U single point with band energies (12 atoms, 256 k-points, bands at 84 k-points, spin-polarised): 13 s on 16 vCPUs (AMD EPYC).", "r²SCAN+U single point with band energies, 3 runs (12 atoms, 256 k-points, spin-polarised): from 20 s (bands at 4 k-points) to 24 s (bands at 10 k-points) on 4 vCPUs (AMD EPYC), summing to 65 s.", "r²SCAN+U finite-difference Γ-point phonons with their ground state (12 atoms, 192 k-points, spin-polarised): 4.5 min on 16 vCPUs (AMD EPYC).", "r²SCAN+U single point with Berry-phase polarisation (12 atoms, 7×7×7 k-mesh, spin-polarised): 89 s on 4 vCPUs (AMD EPYC).", "r²SCAN+U single point with Berry-phase polarisation, 14 runs (12 atoms, 7×7×7 k-mesh, spin-polarised): 31 s to 2.7 min each on 16 vCPUs (AMD EPYC), summing to 16 min.", "HSE06 single point (12 atoms, 4×4×4 k-mesh, spin-polarised): 67 s on 16 vCPUs (AMD EPYC).", "HSE06 DFPT permittivity and Born charges with their ground state (12 atoms, 4×4×4 k-mesh, 4×4×4 k-mesh for the field's response in a reduced basis, 3×3×3 k-mesh for the exact exchange in that response, spin-polarised): 15 min on 32 vCPUs (AMD EPYC).", "Together these used 14 vCPU-hours."]}}